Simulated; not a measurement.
{"formula": "La4C2S", "space_group": "R-3m", "property": "electric field gradients and quadrupole couplings", "method": {"name": "r²SCAN+rVV10", "program": "dft", "known_error": "In our tests on 74 crystals, 83 quadrupole couplings of various elements lay typically 10% from the measured ones, and within 25% four times in five, though small ones can be far off."}, "notes": ["The gradients are for atoms at rest. Vzz is the tensor's principal value of largest size. A coupling is the size of eQVzz/h, for the isotope's tabulated quadrupole moment Q (Stone, IAEA, INDC(NDS)-0833, 2021). A site's number counts its element's sites in the structure's order."], "caution": "Some of these results are doubtful; see the notes after them.", "values": {"sites": {"La1": {"Vzz_1e21_V_per_m2": -1.19, "asymmetry": 0.0, "Vzz_axis": "along c", "isotope": "139La", "quadrupole_coupling_size_MHz": 5.92, "highest_NQR_line_MHz": 1.27}, "La2": {"Vzz_1e21_V_per_m2": -4.39, "asymmetry": 0.0, "Vzz_axis": "along c", "isotope": "139La", "quadrupole_coupling_size_MHz": 21.9, "highest_NQR_line_MHz": 4.69}, "C": {"Vzz_1e21_V_per_m2": 0.24, "asymmetry": 0.0}, "S": {"Vzz_1e21_V_per_m2": 0.85, "asymmetry": 0.0, "isotope": "33S", "quadrupole_coupling_size_MHz": 1.43, "highest_NQR_line_MHz": 0.714}}}, "structure": {"cell": {"a": 3.885, "c": 41.372}, "sites": [["La", "6c", 0, 0, 0.1164], ["La", "6c", 0, 0, 0.2874], ["C", "6c", 0, 0, 0.4185], ["S", "3a", 0, 0, 0]], "relaxed_in": "r²SCAN+rVV10", "starting_structure": "a calculated one from the Alexandria database"}, "ground_state": {"method": "r²SCAN+rVV10", "program": "dft", "energy_above_hull_meV_per_atom": 34, "magnetic_order": "none"}, "notes_on_the_results": {"notes": ["At La1, a coarser mesh of k-points changes the gradient by 8%.", "At C and S, a coarser mesh of k-points may change the gradient by up to a quarter, or by 0.04 × 10²¹ V/m² where it is small."]}, "run_times": {"this_property": ["r²SCAN+rVV10 single point with electric field gradients, 2 runs (7 atoms): 7 s (1,024 k-points) and 16 s (2,312 k-points) on 16 vCPUs (AMD EPYC)."]}}